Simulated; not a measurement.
{"property": "binding of a point defect to a dislocation", "host": "Si", "host_structure": "diamond-cubic", "dislocation": "Frank partial of vacancy type", "burgers_vector": "1/3⟨111⟩, 3.14 Å long", "line": "⟨110⟩", "fault_plane": "{111}", "form": "5/7 ring, with every atom fourfold (rings as seen along the line), which in r²SCAN lies 0.07 eV/Å above the lowest form found", "defect": "interstitial Al", "series": ["Interstitials at the Frank partial of vacancy type in Si, by defect", "Interstitial Al at the dislocations of Si, by dislocation", "Interstitial Al at the Frank partial of vacancy type in diamond-cubic elements, by host"], "definition": "The defect's energy in the perfect crystal less that at its best place found at the core, each over the same cell without it, so that a positive value means attraction. The defect is defined by the atoms added and removed, and may take any shape. The main value has the Fermi level at the middle of each method's own gap, and on each side the charge that HSE06 makes stable there, among those found. The cores' own bands keep their filling.", "cell": "A periodic cell of 616 atoms, 15.4 Å long along the line, has two straight dislocations of opposite sign, joined by a ribbon of intrinsic stacking fault. Each lies 16 Å from the nearest other, and the cell was strained to cancel its mean stress, except along the line. One dislocation takes the defect.", "method": "Plane-wave PAW DFT in our DFT code, at 0 K, with no vibrations or spin–orbit coupling. Every run has a cutoff of 330 eV (the middle of its fade, and below the program's default for many elements) and Gaussian smearing of 0.01 eV. r²SCAN relaxed the structures, at its own lattice. The values in HSE06 and a dielectric-dependent r²SCAN hybrid (8.5% exact exchange, which is 1/ε∞ in r²SCAN) are single points on those. Each supercell's energy follows our DFT code's search for lower electronic states, magnetic ones included. The reference is a perfect supercell of 576 atoms with the same length along the line. Forces are under 0.02 eV/Å, at the k-point (¼, ¼, ¼). Charged cells have Kumagai and Oba's correction, with r²SCAN's static permittivity (a mean of 11.7), and the two cells are aligned by the potential at the atoms farthest from the cores. A charge counts only where our own test finds its carriers bound to the defect, and not spread through the cell or along a core. A carrier that only a hybrid's own relaxation would trap is missed.", "search": "At the core the learned potential PET-MAD made 96 relaxations, from unlike hollows and other places and from random leaps. At each charge of the main search another learned potential relaxed 76 starts. In 168 more in all, the interstitial had changed places with a near atom. DFT relaxed 25 structures: the lowest of those, and at other charges its own lowest. The perfect crystal was searched likewise, with 13 in DFT.", "known_errors": "This kind of calculation missed its small check against measurements. In Si, r²SCAN binds neutral O 44% and neutral B 90% more strongly than measured, and neutral Au 53% more weakly, though measurements average over sites. A weaker check of sites, mostly against images of nitride alloys, passed with 9 of 10: in eight cases in GaN, AlN and diamond (four from one experiment) r²SCAN puts the solute on the observed side of the core, as its size alone would, and in GaN it picks the dislocation that gathers more Al, but not the one that gathers more Mg. Binding energies in other hosts, and the charge levels, are unchecked. In 15 repeats, a cell with 1.8 times the atoms changed r²SCAN's binding by 0.025 eV (3%) on average, and by up to 0.08 eV (20%) for a charged dopant in GaAs. In 5, a longer line changed it by 0.016 eV (1%) on average. In 29 random cases, two searches from different seeds, one twice as wide and neither with exchanges of atoms, gave main values within 0.05 eV in 25. For a vacancy and an interstitial in SiC they differed by 0.6 and 0.7 eV (19 and 66%). In 6 cases the energy at some charge differed by over 0.1 eV, so the other charges and the levels are less sure. On 67 bindings in 14 semiconductors, r²SCAN in VASP differed by 0.024 eV (2%) on average, and at most by 0.18 eV (43%), for Cu in InP. That leaves out five in which VASP ended in another spin state, and those in which it gave no value. In 58 tests of r²SCAN, PBEsol and RPBE on small cells, these settings gave forces within 0.5% of those at 600 eV with the default cores.", "charge": {"at_the_core": 0, "in_the_perfect_crystal": 1}, "binding_energy_eV": {"r²SCAN": 1.59, "HSE06": 1.58, "dielectric-dependent r²SCAN hybrid": 1.67}, "agreement": "All find attraction. They span 0.09 eV, or 6% of their mean size.", "by_charge": {"+3": {"r²SCAN at the core": "not calculated", "r²SCAN in the perfect crystal": "leaves holes in a band"}, "+2": {"r²SCAN at the core": "not calculated", "r²SCAN in the perfect crystal": "10 Si at 2.48–2.77 Å, 1.0 μB"}, "+1": {"r²SCAN at the core": "4 Si at 2.40–2.67 Å, 0.0 μB", "r²SCAN in the perfect crystal": "10 Si at 2.48–2.77 Å, 0.0 μB", "binding_eV": {"r²SCAN": 1.45, "HSE06": 1.48}}, "0": {"r²SCAN at the core": "4 Si at 2.43–2.55 Å, 1.0 μB", "r²SCAN in the perfect crystal": "7 Si at 2.37–2.84 Å, 1.0 μB, and metastable, as freeing carriers to a band gains 0.63 eV"}, "−1": {"r²SCAN at the core": "4 Si at 2.45–2.49 Å, 0.0 μB", "r²SCAN in the perfect crystal": "7 Si at 2.39–2.76 Å, 0.0 μB, and metastable, as freeing carriers to a band gains 0.60 eV"}, "−3": {"r²SCAN at the core": "leaves electrons in a band", "r²SCAN in the perfect crystal": "not calculated"}}, "charge_levels": {"about": "Transitions between the charges that count, in eV above the perfect crystal's valence edge, so with no shallow, hydrogen-like ones. HSE06 has only the charges that r²SCAN makes stable in or near its gap, at the core or in the crystal. The core's are given only within the window in which the clean core stays neutral, as judged by the clean array's bands and by opening a bond to trap two carriers.", "r²SCAN": {"crystal's_gap": 0.77, "in_the_perfect_crystal": "none found", "window": [0.15, 0.54], "at_the_core": {"+1/0": 0.25, "0/−1": 0.48}, "binding_eV_with_the_Fermi_level_at_the_window's_ends": [1.45, 1.81]}, "HSE06": {"crystal's_gap": 1.15, "in_the_perfect_crystal": {"+2/+1": 0.22}, "window": [0.17, 0.92], "at_the_core": {"+1/0": 0.48, "0/−1": 0.69}, "binding_eV_with_the_Fermi_level_at_the_window's_ends": [1.43, 2.16]}}, "by_place": {"about": "r²SCAN's binding at each unlike place that it relaxed, with the charge +1 there and in the perfect crystal.", "columns": ["x from the core's middle (Å)", "y", "the clean site's volume (% over the crystal's)", "nearest atoms", "binding (eV)"], "rows": [[1.6, -1.4, 3.7, "4 Si at 2.40–2.67 Å", 1.45], [1.6, 1.3, 2.8, "4 Si at 2.34–2.64 Å", 1.22], [1.9, 0.9, 4.4, "6 Si at 2.49–2.78 Å", 1.12], [0.2, -1.9, 1.3, "6 Si at 2.41–2.82 Å", 0.99], [3.9, 1.2, 6.5, "10 Si at 2.54–3.09 Å", 0.96], [0.4, -2.4, 2.2, "9 Si at 2.56–3.09 Å", 0.85], [-0.4, -2.0, 1.3, "10 Si at 2.53–3.15 Å", 0.8], [1.5, 1.4, 5.0, "9 Si at 2.48–3.03 Å", 0.6]]}, "structures_in_r²SCAN": {"about": "Of the main states. Atoms are given in Å from the guest, with z along the line, and at the core y normal to {111}. The crystal's nearest neighbours are 2.36 Å apart. An interstitial's clean site is the six nearest atoms of the clean cell. A Löwdin charge depends on its basis, and suits only a comparison of the two places.", "clean_core": {"period_ang": 3.85, "in_7.70_ang_of_line": {"rings_of_3_4_5_or_7_atoms": {"5": 4, "7": 6}, "atoms_without_their_four_usual_neighbours": {}}, "shortest_and_longest_bonds_ang": {"Si–Si": [2.26, 2.56]}, "least_and_greatest_bond_angle_deg": [85, 134]}, "at_the_core": {"ang_from_the_core's_middle": 2.1, "side": "away from the extra half-plane (stretched)", "clean_site's_Voronoi_volume_percent_over_the_crystal's": 3.7, "electron's_potential_energy_at_the_clean_site_over_the_far_atoms'_eV": -0.26, "nearest_atoms": "4 Si at 2.43–2.55 Å", "host_atoms_that_moved_over_0.3_bonds": 2, "Lowdin_charge_e": 0.17, "moment_added_to_the_cell_muB": 1.0, "guest's_Hirshfeld_moment_muB": 0.11, "atoms": ["Al 0.00 0.00 0.00", "Si 1.14 0.62 2.05", "Si -0.14 -2.42 0.34", "Si 0.93 1.46 -1.86", "Si -1.87 1.21 -1.24", "Si -0.36 2.41 1.97", "Si -2.22 2.64 0.54", "Si 1.10 -2.96 -1.59", "Si 3.21 0.59 -1.69", "Si -3.48 -0.55 -1.31", "Si -1.65 0.97 3.31", "Si 0.09 0.35 -3.85", "Si 1.11 -2.98 2.27", "Si 3.25 -1.87 -1.59", "Si 3.43 0.50 2.16", "Si -0.03 -2.14 -3.52", "Si 0.25 -0.04 4.12", "Si -2.19 -3.57 0.50"]}, "in_the_perfect_crystal": {"nearest_atoms": "10 Si at 2.48–2.77 Å", "host_atoms_that_moved_over_0.3_bonds": 0, "Lowdin_charge_e": 0.24, "moment_added_to_the_cell_muB": 0.0, "charge_correction_eV": 0.07, "atoms": ["Al 0.00 0.00 0.00", "Si 1.17 -0.83 2.02", "Si 1.17 -0.83 -2.02", "Si -2.34 -0.83 0.00", "Si 0.00 2.48 0.00", "Si -2.25 1.59 0.00", "Si 1.13 1.59 1.95", "Si -1.13 -1.60 1.95", "Si -1.13 -1.60 -1.95", "Si 1.13 1.59 -1.95", "Si 2.26 -1.60 0.00"]}}, "run_times": ["r²SCAN relaxation of the host alone in the dipole's cell, with a search for lower electronic states, in our DFT code (616 atoms): 462 s on 32 vCPUs (AMD EPYC).", "a search of a defect's sites and shapes, with the learned potential PET-MAD, 2 runs (576 to 616 atoms): 324 to 338 s each on 16 vCPUs (AMD EPYC, Intel Xeon).", "r²SCAN relaxation of the defect in the dipole's cell, with a search for lower electronic states, in our DFT code, 19 runs (617 atoms): 409 to 2,971 s each on 32 vCPUs (AMD EPYC, Intel Xeon).", "relaxations with a learned potential, and not DFT, 15 runs (577 to 617 atoms): 8 to 24 s each on one shared H100.", "r²SCAN relaxation of the defect in the dipole's cell, with a search for lower electronic states, in our DFT code, 6 runs (617 atoms): 29 to 76 s each on one H100.", "r²SCAN relaxation of the host after the guest has left, in the dipole's cell, with a search for lower electronic states, in our DFT code, 6 runs (616 atoms): 29 to 36 s each on one H100.", "HSE06 single point of the defect in the dipole's cell, with a search for lower electronic states, in our DFT code, 3 runs (617 atoms): 52 to 60 s each on one H100.", "HSE06 single point of the host alone in the dipole's cell, with a search for lower electronic states, in our DFT code (616 atoms): 51 s on one H200.", "r²SCAN relaxation of carriers that the clean core traps, in the dipole's cell, with a search for lower electronic states, in our DFT code, 2 runs (616 atoms): 401 to 707 s each on 32 vCPUs (AMD EPYC).", "dielectric-dependent r²SCAN hybrid single point of the defect in the dipole's cell, with a search for lower electronic states, in our DFT code (617 atoms): 77 s on one H100.", "dielectric-dependent r²SCAN hybrid single point of the host alone in the dipole's cell, with a search for lower electronic states, in our DFT code (616 atoms): 67 s on one H200.", "r²SCAN relaxation of the host alone in the perfect supercell, with a search for lower electronic states, in our DFT code (576 atoms): 321 s on 32 vCPUs (AMD EPYC).", "r²SCAN relaxation of the defect in the perfect supercell, with a search for lower electronic states, in our DFT code, 13 runs (577 atoms): 308 to 3,006 s each on 32 vCPUs (AMD EPYC).", "HSE06 single point of the defect in the perfect supercell, with a search for lower electronic states, in our DFT code, 3 runs (577 atoms): 42 to 51 s each on one H200.", "HSE06 single point of the host alone in the perfect supercell, with a search for lower electronic states, in our DFT code (576 atoms): 47 s on one H100.", "dielectric-dependent r²SCAN hybrid single point of the defect in the perfect supercell, with a search for lower electronic states, in our DFT code (577 atoms): 55 s on one H200.", "dielectric-dependent r²SCAN hybrid single point of the host alone in the perfect supercell, with a search for lower electronic states, in our DFT code (576 atoms): 56 s on one H200."]}